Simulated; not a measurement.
{"formula": "CaNiNpO6", "space_group": "C2/c", "property": "band gap", "method": {"name": "HSE06, without phonons or spin–orbit coupling, but for the values that name the coupling", "program": "dft", "known_error": "In our tests on 44 magnetic insulators of 3d metals, HSE06 missed the measured gap, mostly an edge of absorption, by 0.7 eV on average, and was usually too wide."}, "notes": ["Whether the gap is direct is judged in the zone of the magnetic cell, which is twice as large as the crystal's primitive cell and folds its bands.", "That is with the moments along c, and is only an estimate, since a magnet's band edges may be other states in the two methods.", "The remaining notes are on the crystal's structure and ground state.", "r²SCAN+U can choose the wrong magnetic order, or give one to a crystal that really has none."], "caution": "The crystal's structure or ground state is in some doubt; see the notes after the results.", "values": {"band_gap_eV": 2.4, "gap_type": "indirect", "least_direct_gap_eV": 2.46, "band_gap_with_spin_orbit_eV": 2.19, "sizes_of_the_largest_moments_within_atomic_spheres_μB": {"Ni": 0.88}}, "structure": {"cell": {"a": 5.329, "b": 8.792, "c": 10.121, "beta": 91.89}, "sites": [["Ca", "4a", 0, 0, 0], ["Ni", "4e", 0, 0.325, 0.25], ["Np", "4e", 0, 0.6619, 0.25], ["O", "8f", 0.1337, 0.4856, 0.3575], ["O", "8f", 0.1696, 0.1765, 0.3523], ["O", "8f", 0.1702, 0.1865, 0.8617]], "relaxed_in": "r²SCAN+U (U = 2.4 eV on Ni)", "starting_structure": "a calculated one from the Alexandria database"}, "ground_state": {"method": "r²SCAN+U", "program": "dft", "energy_above_hull_meV_per_atom": 107, "band_gap_eV": 1.0, "band_gap_with_spin_orbit_eV": 0.79, "magnetic_order": "antiferromagnetic"}, "notes_on_the_results": {"notes": ["The gap with spin–orbit coupling is HSE06's, less the 0.21 eV that the coupling takes from the gap in r²SCAN+U on this structure.", "The remaining notes are on the crystal's structure and ground state.", "The crystal's relaxation began in space group P-31c with 18 atoms in the primitive cell, and didn't keep that symmetry.", "Against the structure on which the magnetic orders were first compared, the lowest one's relaxation strains the crystal by up to 3.4% and shifts atoms by up to 0.11 Å.", "The ground state's band edges weren't searched for again with spin–orbit coupling, so its gap with that may be too wide."]}, "run_times": {"this_property": ["HSE06 single point with band energies (36 atoms, 16 k-points, bands at 6 k-points, spin-polarised): 33 min on 16 vCPUs (Intel Xeon)."]}}